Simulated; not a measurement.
{"subject": "A step of wet etching: the Sc–N bond of ScF₂(H₂O)–NHSc(OH)₂(H₂O), attacked in water by F⁻, with 3 further water molecules", "context": "The cluster is a free molecule that stands for one site of ScN, with no lattice to hold it. A metal starts with at most four neighbours here, fewer than it has in many solids, and so may react far more easily than its film. Its levels include its uptake of water, which is taken to be fast, so they aren't like for like with a nonmetal's. It can take up only the case's own few waters, which it shares with any second metal, so it may still have too few. The etchant is met in ammonium fluoride and buffered HF. Clusters and etchants are crossed systematically, so this needn't be a workable etch, and one step's rate isn't a film's etch rate.", "cluster_smiles": "[OH][Sc]([OH])(<-[OH2])[NH:2][Sc:1](<-[OH2])([F])[F]", "etchant_smiles": "[F-:3]", "numbered_atoms": "1 is the centre, 2 leaves it, and 3 or an atom like it attacks. Protons on N, O, S and halogens are free to move, so the names are of the starting forms.", "total_charge": -1, "method": {"search": "A learned potential (OrbMol-v2), with a correction for the solvent that we fitted to DFT, searched at random for the complexes, intermediates and saddles, with protons passing directly or by way of the other molecules. It kept only paths on which the named etchant breaks the named bond, though a water may bind the centre too, and which leave the cluster's other bonds whole. So an attack by another of the molecules, on another bond or on a capping group may be faster. It also left out structures with a further bridge to a metal, which can be much lower. Most of that search ran on a quicker network that we taught to copy the potential, which then refined the lowest. A second search tried more of the waters on each metal, and other ways of sharing them and their protons, at the minima and saddles of the likelier paths, and a third did so again at those that then seemed to decide the barrier. DFT converged those that seemed clearly lower, and ωB97M-V chose among them. B3LYP-D4 binds each of a metal's ligands about 10 kJ/mol more weakly than ωB97M-V. That, and its liking for H₃O⁺, were then allowed for in choosing those forms, the paths and the side wells. All structures are closed shells, so no path by way of radicals, or of the solid's own electrons and holes, was searched.", "structures_and_vibrations": "B3LYP-D4 in PySCF, in a C-PCM continuum of water with SMD's radii (but at least 2 Å for metals), then converged the lowest candidates, followed each saddle downhill to both its ends by relaxations in short steps, and gave the vibrations, by differences of its forces. Its basis is def2-SVP on H to F, and def2-TZVP on heavier atoms without the main groups' f functions, with diffuse functions on N, chalcogens and halogens. Every structure, vibration and energy here is from DFT or beyond. ", "energies": "Final energies are single points by PySCF, in the def2-TZVPD basis with density fitting, in SMD's continuum of water at 25 °C, with SMD18's radii for Br and I and at least 2 Å for each metal. Elements past Kr have def2's scalar-relativistic core potentials, and there is no other relativity, no spin–orbit coupling and no counterpoise correction. The second continuum is C-PCM, with 1.2 times the van der Waals radii (1.32 Å for H, and at least 2.4 Å for metals) and no surface tensions. The values in a vacuum are on the same structures. There most ions with two or more negative charges don't bind their last electrons, which only the basis holds in. CCSD(T) is a composite estimate of its basis limit in a vacuum, with ωB97M-V's solvation energy added: Hartree–Fock in quadruple zeta, MP2's correlation extrapolated from triple and quadruple zeta (both by PySCF), and Psi4's DLPNO-CCSD(T) less its local MP2 in triple zeta, with its normal cut-offs, but for a tight one on pairs and looser ones on triples. The bases are jun-cc-pV(n+d)Z for H, B to F and Al to Cl, cc-pwCVnZ for the d block, and aug-cc-pwCVnZ less its highest diffuse shell for the heavier p block, with core potentials from Cu on. The d block's outer cores and the heavier p block's d shells are correlated, and other cores are frozen. On 14 small reactions of ours, the local approximation was 0.014 eV (0.6% of their mean size) from canonical CCSD(T) on average, and at most 0.04 eV (3%), and bound every complex a little too weakly.", "charges_and_bond_orders": "Charges, Wiberg's bond orders (both in intrinsic atomic orbitals) and frontier levels are ωB97M-V's in SMD. Atoms are numbered by their lines in that point's own structure, and angles are in degrees.", "free_energies": "A free energy adds to each method's energy the zero-point and thermal terms of a rigid rotor and harmonic oscillator, with Grimme's free-rotor entropy for soft modes, at 1 mol/L. Each state is the lowest arrangement that was found for it, with no symmetry number or entropy of conformers, so values are for one bond. Changes of conformer and of hydrogen bonds, the moves of protons away from an intermediate's centre or within the reactants' and products' complexes, and a metal's uptake of water are all taken to be fast.", "barriers_and_rates": "The barrier is the largest rise in free energy along the path, from the separate reactants, their complex, or any intermediate that is reached before that rise's top. B3LYP-D4, with estimated thermal terms, judges which minima off the path are so reached. But where such a minimum seemed deep enough to raise the barrier, and its way in lay within about 30 kJ/mol of that top, ωB97M-V at 25 °C settles it for all methods. Every method's barrier is along the path that is lowest by ωB97M-V, which needn't be its own lowest. Rates are Eyring's, with no tunnelling or recrossing. The continuum is that of pure water at 25 °C at every temperature, which is a rough stand-in for a hot or concentrated bath, and its own entropy is counted in the energy. Bringing molecules together costs a gas's entropy here, so a barrier from the separate reactants probably grows too fast with temperature, by roughly 15 kJ/mol in 100 K, and these rates give no reliable activation energy."}, "known_errors": "These calculations missed their check against measurements, in every method. On 31 measured rates of molecules in water, ωB97M-V's barriers are 13 kJ/mol (17%) off on average, which is over a hundredfold in rate. It orders 49 of 53 clearly different pairs of molecules' rates rightly, but its differences are about as far off as the measured ones are large. Against 19 etch rates of Si, Ge and their compounds, each taken as one site's barrier, it's 27 kJ/mol (30%) off, and orders only 16 of 21 clear pairs rightly, so it doesn't predict selectivities. Its 22 activation energies are 30 kJ/mol (51%) too low on average. No molecule tested an oxidation, fluoride's attack on Si, or any bond of Si or Ge but Si–O, and nothing tested HfO₂, ZrO₂, a low-k film or any III–V compound but AlN. For metals, ωB97M-V's barriers are 15 kJ/mol (29%) too low on average for eight exchanges on dissolved Al and Ga. Against nine etch rates of metals' oxides they are 44 (54%) too low, and order only 8 of 14 clear pairs rightly. In our own tests, three new searches in place of the one, with an earlier and less thorough way of following them up, moved 102 barriers by 4 kJ/mol (6%) on average, 13 of them by over 10, and by at most 26. Converging and vibrating the structures again in a triple-zeta basis on every atom moved 21 smaller cases' barriers by 1.2 kJ/mol (1.4%) on average, and by at most 4. The forces leave out the grid's response. Adding it, on a finer grid, moved 34 structures' free energies by 0.3 kJ/mol on average (0.4% of a typical barrier), and by at most 3.", "separate_reactants": {"about": "The zero of every level is the cluster alone at 1 mol/L, and the etchant together with its waters at 1 mol/L, each in the continuum. The cluster's form has NH₂(Sc)(Sc) and OH(Sc) in place of the named form's NH(Sc)(Sc) and OH₂(Sc), since none was found that is clearly lower by ωB97M-V. Its metal has taken up no more water there, so the other levels include any that it then binds.", "cluster": {"centre": "Sc6", "centre's_charge": 1.55, "centre's_neighbours": [{"atoms": "Sc6–N5", "group": "NH₂(Sc), which leaves", "length_ang": 2.152, "bond_order": 0.49, "charge": -1.04, "hydrogen_bonds_accepted": 0}, {"atoms": "Sc6–O7", "group": "OH", "length_ang": 1.992, "bond_order": 0.63, "charge": -0.88, "hydrogen_bonds_accepted": 1, "angle_from_the_leaving_atom": 104}, {"atoms": "Sc6–F8", "group": "F", "length_ang": 1.918, "bond_order": 0.66, "charge": -0.62, "hydrogen_bonds_accepted": 0, "angle_from_the_leaving_atom": 110}, {"atoms": "Sc6–F9", "group": "F", "length_ang": 1.91, "bond_order": 0.67, "charge": -0.62, "hydrogen_bonds_accepted": 0, "angle_from_the_leaving_atom": 107}], "highest_filled_eV": -10.775, "lowest_empty_eV": 0.477}, "etchant_with_its_waters": {"molecules": "F⁻ + 3 H₂O", "highest_filled_eV": -11.043, "imaginary_modes_counted_as_real_per_cm": ["44i"]}}, "mechanism": "binding first: the metal takes a new group, beside its waters or in place of one, and the bond breaks afterwards", "lowest_path_found": [{"point": "the reactants' complex", "molecules": "Sc₂H₁₃NO₇F₂ + F⁻", "free_energy_at_25_C_kJ_per_mol": {"ωB97M-V": -69.1, "PBE0-D3(BJ)": -51.0, "r²SCAN-D4": -70.9, "LC-ωPBE-D3(BJ)": -55.1, "ωB97M-V in C-PCM": -105.8}, "energy_without_thermal_terms_by_ωB97M-V_kJ_per_mol": -163.9, "centre": "Sc6", "centre's_charge": 1.39, "centre's_neighbours": [{"atoms": "Sc6–N5", "group": "NH₂(Sc), which leaves", "length_ang": 2.277, "bond_order": 0.36, "charge": -1.04, "hydrogen_bonds_accepted": 0}, {"atoms": "Sc6–O7", "group": "OH₂", "length_ang": 2.284, "bond_order": 0.27, "charge": -0.77, "hydrogen_bonds_accepted": 0, "angle_from_the_leaving_atom": 87}, {"atoms": "Sc6–F8", "group": "F", "length_ang": 1.964, "bond_order": 0.6, "charge": -0.65, "hydrogen_bonds_accepted": 0, "angle_from_the_leaving_atom": 91}, {"atoms": "Sc6–F9", "group": "F", "length_ang": 1.979, "bond_order": 0.59, "charge": -0.65, "hydrogen_bonds_accepted": 0, "angle_from_the_leaving_atom": 170}, {"atoms": "Sc6–O11", "group": "OH₂", "length_ang": 2.285, "bond_order": 0.27, "charge": -0.75, "hydrogen_bonds_accepted": 0, "angle_from_the_leaving_atom": 82}, {"atoms": "Sc6–O12", "group": "OH", "length_ang": 2.047, "bond_order": 0.58, "charge": -0.88, "hydrogen_bonds_accepted": 1, "angle_from_the_leaving_atom": 88}]}, {"point": "saddle 1", "what": "Between the two ends of its descents, Sc6–F10 forms.", "unstable_mode_per_cm": "114i", "that_mode_mostly_changes": ["Sc6–F10"], "free_energy_at_25_C_kJ_per_mol": {"ωB97M-V": -35.4, "PBE0-D3(BJ)": -11.2, "r²SCAN-D4": -37.9, "LC-ωPBE-D3(BJ)": -16.7, "ωB97M-V in C-PCM": -70.2}, "energy_without_thermal_terms_by_ωB97M-V_kJ_per_mol": -137.6, "centre": "Sc6", "centre's_charge": 1.43, "centre's_neighbours": [{"atoms": "Sc6–N5", "group": "NH₂(Sc), which leaves", "length_ang": 2.227, "bond_order": 0.41, "charge": -1.04, "hydrogen_bonds_accepted": 0}, {"atoms": "Sc6–O7", "group": "OH₂", "length_ang": 2.289, "bond_order": 0.27, "charge": -0.77, "hydrogen_bonds_accepted": 0, "angle_from_the_leaving_atom": 94}, {"atoms": "Sc6–F8", "group": "F", "length_ang": 1.954, "bond_order": 0.62, "charge": -0.63, "hydrogen_bonds_accepted": 0, "angle_from_the_leaving_atom": 98}, {"atoms": "Sc6–F9", "group": "F", "length_ang": 1.968, "bond_order": 0.6, "charge": -0.65, "hydrogen_bonds_accepted": 0, "angle_from_the_leaving_atom": 162}, {"atoms": "Sc6–F10", "group": "F", "length_ang": 2.658, "bond_order": 0.13, "charge": -0.69, "hydrogen_bonds_accepted": 3, "angle_from_the_leaving_atom": 77}, {"atoms": "Sc6–O11", "group": "OH₂", "length_ang": 2.302, "bond_order": 0.26, "charge": -0.75, "hydrogen_bonds_accepted": 0, "angle_from_the_leaving_atom": 83}, {"atoms": "Sc6–O12", "group": "OH₂", "length_ang": 2.233, "bond_order": 0.32, "charge": -0.74, "hydrogen_bonds_accepted": 0, "angle_from_the_leaving_atom": 84}]}, {"point": "intermediate 1", "what": "an intermediate with the bond whole, and a new group other than water on the metal", "molecules": "Sc₂H₁₁NO₆F₃⁻ + H₂O", "free_energy_at_25_C_kJ_per_mol": {"ωB97M-V": -93.4, "PBE0-D3(BJ)": -73.0, "r²SCAN-D4": -93.0, "LC-ωPBE-D3(BJ)": -77.6, "ωB97M-V in C-PCM": -131.3}, "energy_without_thermal_terms_by_ωB97M-V_kJ_per_mol": -184.9, "centre": "Sc6", "centre's_charge": 1.41, "centre's_neighbours": [{"atoms": "Sc6–N5", "group": "NH₂(Sc), which leaves", "length_ang": 2.261, "bond_order": 0.38, "charge": -1.04, "hydrogen_bonds_accepted": 0}, {"atoms": "Sc6–O7", "group": "OH₂", "length_ang": 2.238, "bond_order": 0.3, "charge": -0.76, "hydrogen_bonds_accepted": 0, "angle_from_the_leaving_atom": 80}, {"atoms": "Sc6–F8", "group": "F", "length_ang": 1.961, "bond_order": 0.6, "charge": -0.65, "hydrogen_bonds_accepted": 0, "angle_from_the_leaving_atom": 92}, {"atoms": "Sc6–F9", "group": "F", "length_ang": 1.982, "bond_order": 0.58, "charge": -0.66, "hydrogen_bonds_accepted": 0, "angle_from_the_leaving_atom": 167}, {"atoms": "Sc6–F10", "group": "F", "length_ang": 1.994, "bond_order": 0.52, "charge": -0.62, "hydrogen_bonds_accepted": 1, "angle_from_the_leaving_atom": 90}, {"atoms": "Sc6–O12", "group": "OH₂", "length_ang": 2.27, "bond_order": 0.28, "charge": -0.76, "hydrogen_bonds_accepted": 0, "angle_from_the_leaving_atom": 92}]}, {"point": "saddle 2", "what": "Between the two ends of its descents, Sc6–N5 breaks and H22 moves from O11 to N5.", "unstable_mode_per_cm": "139i", "that_mode_mostly_changes": ["N5–H22", "N5–Sc6"], "free_energy_at_25_C_kJ_per_mol": {"ωB97M-V": -46.2, "PBE0-D3(BJ)": -21.0, "r²SCAN-D4": -47.2, "LC-ωPBE-D3(BJ)": -27.2, "ωB97M-V in C-PCM": -79.5}, "energy_without_thermal_terms_by_ωB97M-V_kJ_per_mol": -129.5, "centre": "Sc6", "centre's_charge": 1.42, "centre's_neighbours": [{"atoms": "Sc6–N5", "group": "NH₂(Sc), which leaves", "length_ang": 2.823, "bond_order": 0.13, "charge": -1.01, "hydrogen_bonds_accepted": 1}, {"atoms": "Sc6–F8", "group": "F", "length_ang": 2.023, "bond_order": 0.46, "charge": -0.63, "hydrogen_bonds_accepted": 1, "angle_from_the_leaving_atom": 87}, {"atoms": "Sc6–F9", "group": "F", "length_ang": 1.937, "bond_order": 0.65, "charge": -0.62, "hydrogen_bonds_accepted": 0, "angle_from_the_leaving_atom": 169}, {"atoms": "Sc6–F10", "group": "F", "length_ang": 1.969, "bond_order": 0.56, "charge": -0.67, "hydrogen_bonds_accepted": 0, "angle_from_the_leaving_atom": 83}, {"atoms": "Sc6–O11", "group": "OH₂", "length_ang": 2.257, "bond_order": 0.27, "charge": -0.77, "hydrogen_bonds_accepted": 0, "angle_from_the_leaving_atom": 62}, {"atoms": "Sc6–O12", "group": "OH", "length_ang": 2.03, "bond_order": 0.59, "charge": -0.9, "hydrogen_bonds_accepted": 1, "angle_from_the_leaving_atom": 83}], "other_changing_bonds": [{"atoms": "N5–H22", "length_ang": 1.643, "bond_order": 0.18}, {"atoms": "O11–H22", "length_ang": 1.035, "bond_order": 0.64}]}, {"point": "the products' complex", "molecules": "ScH₆O₃F₃ + ScH₇NO₄⁻", "free_energy_at_25_C_kJ_per_mol": {"ωB97M-V": -156.1, "PBE0-D3(BJ)": -135.4, "r²SCAN-D4": -159.0, "LC-ωPBE-D3(BJ)": -143.4, "ωB97M-V in C-PCM": -199.8}, "energy_without_thermal_terms_by_ωB97M-V_kJ_per_mol": -239.0, "centre": "Sc6", "centre's_charge": 1.41, "centre's_neighbours": [{"atoms": "Sc6–N5", "group": "NH₃(Sc), which leaves", "length_ang": 6.074, "bond_order": 0, "charge": -0.82, "hydrogen_bonds_accepted": 0}, {"atoms": "Sc6–O7", "group": "OH₂", "length_ang": 2.214, "bond_order": 0.32, "charge": -0.76, "hydrogen_bonds_accepted": 0}, {"atoms": "Sc6–F8", "group": "F", "length_ang": 1.963, "bond_order": 0.59, "charge": -0.66, "hydrogen_bonds_accepted": 0}, {"atoms": "Sc6–F9", "group": "F", "length_ang": 1.962, "bond_order": 0.59, "charge": -0.65, "hydrogen_bonds_accepted": 0}, {"atoms": "Sc6–F10", "group": "F", "length_ang": 1.961, "bond_order": 0.59, "charge": -0.65, "hydrogen_bonds_accepted": 0}, {"atoms": "Sc6–O11", "group": "OH₂", "length_ang": 2.217, "bond_order": 0.31, "charge": -0.76, "hydrogen_bonds_accepted": 0}, {"atoms": "Sc6–O12", "group": "OH₂", "length_ang": 2.221, "bond_order": 0.31, "charge": -0.75, "hydrogen_bonds_accepted": 0}]}], "barrier": {"at_25_C_kJ_per_mol": {"ωB97M-V": 47.2, "PBE0-D3(BJ)": 52.0, "r²SCAN-D4": 45.8, "LC-ωPBE-D3(BJ)": 50.3, "ωB97M-V in C-PCM": 51.8}, "range_over_the_methods_kJ_per_mol": 6.2, "that_range_as_percent_of_ωB97M-V's_barrier": 13, "by_ωB97M-V_it_runs": "from intermediate 1 to saddle 2", "its_parts_by_ωB97M-V_kJ_per_mol": {"energy_in_a_vacuum": 71.9, "the_continuum": -16.5, "zero_point_energy": -6.4, "thermal_enthalpy": 1.0, "minus_T_times_entropy": -2.7}, "the_same_rise_by_the_structures'_B3LYP-D4_kJ_per_mol": 56.2}, "rates": [{"celsius": 25, "barrier_by_ωB97M-V_kJ_per_mol": 47.2, "log10_of_the_rate_per_second_with_1_mol_per_L_of_etchant": {"ωB97M-V": 4.5, "PBE0-D3(BJ)": 3.7, "r²SCAN-D4": 4.8, "LC-ωPBE-D3(BJ)": 4.0, "ωB97M-V in C-PCM": 3.7}}, {"celsius": 80, "barrier_by_ωB97M-V_kJ_per_mol": 46.8, "log10_of_the_rate_per_second_with_1_mol_per_L_of_etchant": {"ωB97M-V": 5.9, "PBE0-D3(BJ)": 5.2, "r²SCAN-D4": 6.1, "LC-ωPBE-D3(BJ)": 5.5, "ωB97M-V in C-PCM": 5.3}}], "net_reaction": {"about": "That bond's reaction with the neutral reagent, between separate molecules in the continuum with no explicit water, each at 1 mol/L but for water, which is pure. The form of [OH][Sc]([OH])(<-[OH2])[NH][Sc](<-[OH2])([F])[F] that is used has NH₂(Sc)(Sc) and OH(Sc) in place of the named form's NH(Sc)(Sc) and OH₂(Sc), since none was found that is clearly lower by ωB97M-V. The form of [NH2][Sc]([OH])([OH])<-[OH2] that is used has NH₃(Sc) and OH(Sc) in place of the named form's NH₂(Sc) and OH₂(Sc), since none was found that is clearly lower by ωB97M-V. Against eight measured equilibria, ωB97M-V's net reactions are 28 kJ/mol (109%) too favourable for the four in which HF replaces a borate's OH, and 6 (47%) off on average for the rest. Against the NBS tables (Wagman et al., J. Phys. Chem. Ref. Data 11, Suppl. 2, 1982), ωB97M-V in SMD hydrates a lone HF 14 kJ/mol (43%) too weakly, and a water 4 kJ/mol (16%) too strongly, which by itself makes the side with HF too high.", "smiles": "F + [OH][Sc]([OH])(<-[OH2])[NH][Sc](<-[OH2])([F])[F] >> [NH2][Sc]([OH])([OH])<-[OH2] + [OH2]->[Sc]([F])([F])[F]", "free_energy_at_25_C_kJ_per_mol": {"ωB97M-V": -113.5, "PBE0-D3(BJ)": -105.8, "r²SCAN-D4": -113.3, "LC-ωPBE-D3(BJ)": -114.2, "CCSD(T)": -110.4, "ωB97M-V in C-PCM": -104.9}, "energy_without_thermal_terms_by_ωB97M-V_kJ_per_mol": -99.7}, "starts_in_the_search": 11939, "series": ["MF₂(H₂O)–NHM(OH)₂(H₂O), in which what changes is the element M", "ScF₂(H₂O)–NHSc(OH)₂(H₂O) with each etchant"], "structures_ang": {"the separate cluster": ["O -0.539 1.293 -2.183", "Sc 0.206 -0.291 -1.379", "O 0.479 -1.817 -2.525", "O 1.953 0.216 -0.275", "N -1.124 -0.804 0.246", "Sc -0.887 0.396 2.017", "O 1.046 0.877 2.007", "F -1.377 -0.634 3.559", "F -2.022 1.917 1.810", "H -0.835 1.536 -3.070", "H 0.369 -1.975 -3.472", "H 2.707 -0.392 -0.223", "H 1.711 0.511 0.684", "H -0.991 -1.793 0.490", "H -2.097 -0.730 -0.074", "H 1.401 1.692 2.391"], "the reactants' complex": ["O -0.505 3.655 -0.114", "Sc -0.469 1.710 -0.325", "O 1.060 1.651 -1.904", "O -1.659 0.705 -1.603", "N 0.957 0.555 0.807", "Sc 1.291 -1.574 0.073", "O -0.918 -1.610 -0.509", "F 3.086 -1.621 0.868", "F 1.298 -3.499 -0.387", "F -2.012 -1.218 1.863", "O 0.374 -2.093 2.101", "O 1.761 -0.786 -1.757", "O -1.843 1.232 1.322", "H -0.809 4.341 -0.724", "H 1.404 0.673 -1.930", "H 1.838 2.218 -1.788", "H -1.507 0.780 -2.556", "H 0.736 0.527 1.806", "H 1.884 0.988 0.753", "H -1.464 -1.550 0.317", "H -2.737 1.605 1.277", "H 0.361 -3.038 2.318", "H 1.623 -1.293 -2.569", "H -0.583 -1.784 2.138", "H -1.219 -0.823 -1.047", "H -1.946 0.249 1.571"], "saddle 1": ["O -0.704 3.700 -0.075", "Sc -0.453 1.777 -0.454", "O 1.092 1.665 -1.798", "O -1.774 0.906 -1.747", "N 0.836 0.568 0.837", "Sc 0.891 -1.596 0.313", "O -1.025 -1.495 -0.936", "F 2.813 -1.881 0.517", "F 0.474 -3.518 0.246", "F -1.412 -1.346 1.617", "O 0.831 -1.857 2.599", "O 1.602 -0.868 -1.675", "O -1.913 1.113 1.139", "H -0.262 4.429 -0.530", "H 0.932 1.972 -2.702", "H 1.427 0.135 -1.805", "H -1.609 1.033 -2.692", "H 0.598 0.689 1.825", "H 1.801 0.901 0.751", "H -1.602 -1.583 -0.147", "H -2.853 1.210 0.923", "H 0.992 -2.767 2.895", "H 2.565 -0.972 -1.721", "H -0.155 -1.735 2.591", "H -1.316 -0.624 -1.350", "H -1.776 0.142 1.377"], "intermediate 1": ["O 2.637 -0.361 0.522", "Sc 1.068 0.844 1.051", "O 1.749 1.459 2.814", "O 1.098 1.864 -0.708", "N -0.264 -0.861 0.968", "Sc -0.658 -1.840 -1.031", "O 1.525 -2.275 -0.796", "F -1.213 -3.518 -0.182", "F -0.562 -2.645 -2.839", "F -2.468 -1.004 -1.089", "O -2.623 1.552 -0.434", "O 0.033 0.004 -2.160", "O -0.800 2.081 1.446", "H 3.258 -0.693 1.185", "H 1.372 2.196 3.313", "H 0.642 -0.204 -2.883", "H 0.616 2.698 -0.796", "H 0.132 -1.613 1.541", "H -1.177 -0.662 1.385", "H 2.039 -1.547 -0.288", "H -1.205 1.967 2.319", "H -2.604 0.591 -0.675", "H 0.451 0.780 -1.654", "H -3.540 1.737 -0.183", "H 2.022 -2.452 -1.608", "H -1.525 1.903 0.781"], "saddle 2": ["O -0.316 -2.577 1.792", "Sc -0.563 -1.385 0.206", "O -0.091 -3.241 -1.103", "O 1.648 -1.113 -0.041", "N -0.486 0.569 1.144", "Sc 1.048 2.595 -0.084", "O -2.553 -1.507 0.012", "F 0.667 1.676 -1.845", "F 1.770 4.181 -0.932", "F 1.063 3.358 1.731", "O -1.198 2.811 -0.067", "O 2.565 1.283 0.227", "O -0.615 -0.528 -1.900", "H -1.049 -3.050 2.208", "H -0.452 -3.249 -2.003", "H 2.090 -1.540 -0.789", "H 2.056 -0.181 0.053", "H -1.271 0.619 1.803", "H 0.334 0.652 1.754", "H -3.083 -1.965 0.678", "H -0.133 0.348 -1.941", "H -1.118 1.909 0.434", "H 3.065 1.352 1.052", "H -1.547 3.447 0.576", "H -0.329 -4.098 -0.716", "H -1.504 -0.364 -2.249"], "the products' complex": ["O -0.329 3.519 1.327", "Sc 0.002 1.732 0.501", "O -1.631 0.739 1.262", "O 1.315 0.445 1.383", "N 1.915 2.722 -0.470", "Sc -0.472 -2.862 -0.620", "O -2.047 -1.475 0.085", "F 1.086 -3.797 -1.363", "F -1.754 -3.356 -2.020", "F -0.980 -4.255 0.664", "O 0.707 -2.012 1.055", "O 0.262 -1.109 -1.770", "O -0.557 1.316 -1.415", "H -1.136 3.682 1.835", "H -1.765 0.669 2.218", "H 2.270 0.581 1.327", "H -2.804 -1.332 -0.502", "H 2.584 3.066 0.223", "H 2.428 2.070 -1.069", "H -1.885 -0.583 0.582", "H 0.526 -2.371 1.936", "H 0.966 -1.025 1.187", "H 1.196 -1.058 -2.017", "H -0.067 -0.149 -1.651", "H 1.672 3.523 -1.058", "H -1.501 1.322 -1.630"]}, "run_times": ["search by a learned potential (OrbMol-v2) plus a model of solvation (26 atoms): 510 s on 32 vCPUs (AMD EPYC).", "convergence of saddles, with the descents to their ends, by B3LYP-D4 in C-PCM water, in PySCF, 4 runs (26 atoms): 729 to 1,059 s each on 16 vCPUs (AMD EPYC, Intel Xeon).", "relaxation of the lowest candidates by B3LYP-D4 in C-PCM water, in PySCF, 5 runs (26 atoms): 378 to 603 s each on 16 vCPUs (AMD EPYC, Intel Xeon).", "search by a learned potential (OrbMol-v2) plus a model of solvation, 10 runs (10 to 26 atoms): 44 to 2,203 s each on 16 vCPUs (AMD EPYC, Intel Xeon).", "vibrations by B3LYP-D4 in C-PCM water, in PySCF, 8 runs (26 atoms): 661 to 802 s each on 32 vCPUs (AMD EPYC, Intel Xeon).", "def2-TZVPD single points in PySCF, in four functionals in SMD water, and in ωB97M-V also in C-PCM and a vacuum, 9 runs (26 atoms): 724 to 1,187 s each on 8 vCPUs (AMD EPYC, Intel Xeon).", "relaxation of the lowest candidates by B3LYP-D4 in C-PCM water, in PySCF (16 atoms): 419 s on 8 vCPUs (AMD EPYC).", "vibrations by B3LYP-D4 in C-PCM water, in PySCF (16 atoms): 328 s on 16 vCPUs (AMD EPYC).", "relaxation of the lowest candidates by B3LYP-D4 in C-PCM water, in PySCF, 4 runs (2 to 11 atoms): 12 to 149 s each on 4 vCPUs (AMD EPYC, Intel Xeon).", "vibrations by B3LYP-D4 in C-PCM water, in PySCF, 4 runs (2 to 11 atoms): 7 to 174 s each on 4 vCPUs (AMD EPYC, Intel Xeon).", "search by a learned potential (OrbMol-v2) plus a model of solvation, 2 runs (2 to 7 atoms): 11 to 138 s each on 4 vCPUs (AMD EPYC).", "def2-TZVPD single points in PySCF, in four functionals in SMD water, and in ωB97M-V also in C-PCM and a vacuum, 5 runs (2 to 16 atoms): 11 to 558 s each on 4 vCPUs (AMD EPYC, Intel Xeon)."]}